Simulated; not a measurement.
{"formula": "La3Ni2Zn9", "space_group": "Immm", "property": "orbital make-up of the electronic states", "method": {"name": "r²SCAN, with Löwdin's projections of the states", "program": "our DFT code", "known_error": "In our tests on 61 crystals, our DFT code and VASP agreed within 0.05 eV on a centre and 1 point on a share nine times in ten, but another choice of orbitals often changes a share by 10 to 60% of itself, and typically moves a centre by 0.1 eV, or by 0.3 for an early metal's d and 0.7 for a metal's p."}, "notes": ["Our DFT code projects the states on free atoms' orbitals, made orthogonal by Löwdin's method, and our own script averages over energy, so counts and shares are approximate.", "A shell's centre is the mean energy of the middle 80% of its filled states, over all its element's atoms, and its marks are the means around their 10% and 90% points. Its count includes its share of the bonds, so a formally empty shell has one too.", "In our tests against measurement (in arXiv:1505.05245 and arXiv:2007.11150), r²SCAN put the d states of Zn and Cd 1.6 to 3.2 eV too high.", "Energies are from the Fermi level, and states are counted down to −12 eV, or −17 for La 5d and Zn 3d. A shell may have gaps between its marks, so its centre is a mean and needn't be a level. Weight in a distant band can pull a mark far out, and the centre too.", "Densities of states are of both spins, and are converged to about 5%, except beside narrow peaks and in dips. Those at the Fermi level are averaged over about 0.1 eV, so beside a steep edge they take in its tail.", "The rest of the states lies in shells that aren't named, such as most elements' outer s, or in no orbital, as between the atoms. Most metals' empty p shells aren't projected on, so their neighbours' counts and shares take in part of that weight.", "The d shell of La is wide enough to take in part of the neighbours' states, so its weight in the filled states and at the Fermi level can be too high.", "The f shell of La is empty in the free atom, so its count is mixed in from other states, and its weight in the filled states and at the Fermi level depends much on the projection."], "values": {"filled_shells": {"La 5d": {"electrons_per_atom": 3.0, "centre_eV": -2.22, "lower_mark_eV": -6.1, "upper_mark_eV": -0.3}, "La 4f": {"electrons_per_atom": 0.2, "centre_eV": -1.42, "lower_mark_eV": -5.0, "upper_mark_eV": -0.2}, "Ni 3d": {"electrons_per_atom": 9.0, "centre_eV": -1.55, "lower_mark_eV": -2.5, "upper_mark_eV": -0.9}, "Zn 3d": {"electrons_per_atom": 9.9, "centre_eV": -7.41, "lower_mark_eV": -7.8, "upper_mark_eV": -7.0}}, "states_at_the_fermi_level_per_eV_per_atom": 0.54, "mean_states_per_eV_per_atom_in_ranges_from_the_fermi_level": {"−1.5 to 0 eV": 0.84, "−0.3 to 0 eV": 0.55, "0 to 0.3 eV": 0.58, "0 to 1.5 eV": 0.52}, "shares_at_the_fermi_level_percent": {"La 5d": 46, "Ni 3d": 12, "La 4f": 4, "Zn 3d": 1, "the rest": 36}, "states_at_the_fermi_level_per_eV_per_atom_of_its_element": {"La 5d": 1.16, "La 4f": 0.11, "Ni 3d": 0.44, "Zn 3d": 0.011}}, "structure": {"cell": {"a": 4.34, "b": 9.231, "c": 12.886}, "sites": [["La", "2a", 0, 0, 0], ["La", "4i", 0, 0, 0.3078], ["Ni", "4h", 0, 0.2053, 0.5], ["Zn", "2d", 0.5, 0, 0.5], ["Zn", "8l", 0, 0.2848, 0.1181], ["Zn", "8l", 0, 0.3515, 0.338]], "relaxed_in": "r²SCAN", "starting_structure": "a calculated one from the Alexandria database"}, "ground_state": {"method": "r²SCAN", "program": "our DFT code", "energy_above_hull_meV_per_atom": 61, "magnetic_order": "none"}, "notes_on_the_results": {"notes": ["Within 1.5 eV of the Fermi level the density of states, per eV and atom and averaged over about 0.1 eV, is highest (2.02) at −1.45 eV. It stays above half of that from −1.88 to −1.23 eV, which reaches beyond those 1.5 eV. Within 1.5 eV of the Fermi level it is lowest (0.37) at the upper end of that range."]}, "run_times": {"this_property": ["Our DFT code, r²SCAN single point with density of states (14 atoms, 9×9×9 k-mesh, 17×17×17 k-mesh for the density of states): 2.9 min on 16 vCPUs (Intel Xeon)."]}}